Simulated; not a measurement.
{"formula": "Ba2MgGa7", "space_group": "P-4m2", "property": "relaxed structure and formation energy", "method": {"name": "r²SCAN", "program": "dft", "known_error": "On alloys and other crystals with few anions or none in our tests, it missed measured formation enthalpies by 0.05 eV per atom and volumes by 1.5% on average. Its competing phases and elements may have used any of our builds. Put on one zero, their energies agreed within 0.13 meV per atom in nine of ten, but about one magnetic run in fifty ended in another state."}, "notes": ["A learned potential took the relaxation's first steps, and DFT finished it. No distortion of lower symmetry was looked for, except any that an order of spins or orbitals brings, so the crystal may be unstable against one.", "The hull is built from a list of measured and predicted phases of these elements, in the same method. Most of those were relaxed by a learned potential and then loosely by DFT, which in a few left the potential's cell as it was.", "The states at the Fermi level are averaged over about 0.1 eV.", "A label such as Ga1 counts that element's sites, in the structure's order.", "The formation energy is relative to bcc Ba, hcp Mg and α-Ga.", "Our list of phases has no other structure of this formula, so none was compared."], "values": {"formation_energy_eV_per_atom": -0.482, "energy_above_hull_meV_per_atom": 0, "cohesive_energy_eV_per_atom": 3.05, "band_gap_eV": 0.0, "states_at_fermi_level_per_eV_per_atom": 0.27, "unenhanced_sommerfeld_coefficient_mJ_per_K2_per_mol_of_atoms": 0.63, "density_g_per_cm3": 5.69, "volume_Å3_per_atom": 22.97, "magnetic_order": "none", "dimensions_of_bonding": 3, "is_polar": false, "nearest_neighbours_Å": {"Ga–Ga": 2.62, "Mg–Ga": 2.74, "Ba–Ga": 3.46}, "neighbours": {"Ba": "14 Ga at 3.46 to 3.67 Å and 2 Mg at 3.67 Å", "Mg": "8 Ga (4 at 2.74 and 4 at 3.22 Å) and 4 Ba at 3.67 Å [distorted cuboctahedron]", "Ga1": "4 Ga at 2.74 Å, 4 Mg at 3.22 Å and 4 Ba at 3.67 Å [distorted cuboctahedron]", "Ga2 and Ga3": "8 Ga (4 at 2.67 and 4 at 3.22 Å) and 4 Ba at 3.50 Å [distorted cuboctahedron]", "Ga4": "5 Ga (1 at 2.62 and 4 at 2.67 Å) and 4 Ba at 3.46 Å", "Ga5": "3 Ga (1 at 2.62 and 2 at 2.74 Å), 2 Mg at 2.74 Å and 4 Ba at 3.49 Å"}, "lowest_mixture_of_other_formulas": [{"formula": "BaGa4", "space_group": "I4/mmm", "share_of_atoms": 0.5, "formation_energy_eV_per_atom": -0.509, "structure_is_from": "the Materials Project"}, {"formula": "BaMgGa3", "space_group": "I-4m2", "share_of_atoms": 0.5, "formation_energy_eV_per_atom": -0.453, "structure_is_by_analogy": true}], "energy_above_that_mixture_meV_per_atom": -1}, "structure": {"cell": {"a": 4.553, "c": 11.084}, "sites": [["Ba", "2g", 0, 0.5, 0.2598], ["Mg", "1a", 0, 0, 0], ["Ga", "1b", 0.5, 0.5, 0], ["Ga", "1c", 0.5, 0.5, 0.5], ["Ga", "1d", 0, 0, 0.5], ["Ga", "2g", 0, 0.5, 0.6263], ["Ga", "2g", 0, 0.5, 0.8624]], "relaxed_in": "r²SCAN", "before_relaxation": {"source": "a calculated one from the Alexandria database", "space_group": "P-4m2", "cell": {"a": 4.618, "c": 11.137}, "sites": [["Ba", "2g", 0, 0.5, 0.2585], ["Mg", "1a", 0, 0, 0], ["Ga", "1b", 0.5, 0.5, 0], ["Ga", "1c", 0.5, 0.5, 0.5], ["Ga", "1d", 0, 0, 0.5], ["Ga", "2g", 0, 0.5, 0.6264], ["Ga", "2g", 0, 0.5, 0.8639]]}}, "notes_on_the_results": {"notes": ["The relaxed crystal is itself among the listed phases, one from Alexandria.", "No moments survive from a start with parallel spins."]}, "run_times": {"relaxation_and_ground_state": ["The learned potential PET-MAD, first guess at the structure, which DFT may not use (10 atoms): 10 s on 4 vCPUs (Intel Xeon).", "r²SCAN single point, 4 runs (10 atoms): from 11 s (144 k-points, light settings) to 21 s (144 k-points, spin-polarised, light settings) on 4 vCPUs (AMD EPYC), summing to 66 s.", "r²SCAN relaxation, 2 runs (10 atoms): 11 s (192 k-points, 5 steps) and 12 s (384 k-points, 4 steps) on 16 vCPUs (AMD EPYC).", "r²SCAN single point with band energies (10 atoms, 196 k-points, bands at 121 k-points): 17 s on 16 vCPUs (AMD EPYC).", "Together these used 16 vCPU-minutes."]}}